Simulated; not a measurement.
{"formula": "K2Pb2Ge2O7", "space_group": "P-3", "property": "Seebeck coefficient against doping and temperature", "of": {"carriers": "electrons"}, "method": {"name": "Boltzmann equation at a constant relaxation time, on HSE06's bands with spin–orbit coupling, as our own script fitted them to its levels and r²SCAN's", "program": "The DFT code and BoltzTraP2 26.3.1", "known_error": "In our only tests with gaps over 1 eV in r²SCAN, on three oxides and TiCoSb, whose gaps reach 2.2 eV, it fell short of all 14 measured coefficients, typically by a third."}, "notes": ["BoltzTraP2 interpolated the bands from 216 k-points that symmetry leaves distinct, and misses further points near the edges by about 1 meV.", "Each mass is that of one parabolic band with as many electrons and the same conductivity or Seebeck coefficient.", "The values without an axis are for grains of all orientations side by side.", "While one sign of carrier conducts, the coefficient depends on how the relaxation time changes with energy, and not on its length. The second set of values has scattering in proportion to the density of states, which in doped crystals missed measurements by more, nearly always falling short, and sometimes had the wrong sign.", "The highest power factor is sought among the dopings of 10¹⁷ to 10²¹ per cm³ that give the coefficient the carriers' own sign, and leave the Fermi level within 0.5 eV of the gap.", "Doping only moves the Fermi level in the static crystal's bands, which is crude at 10²¹ per cm³. Phonon drag and polarons are left out, and whether the crystal can be so doped or so heated isn't calculated.", "The remaining notes are on the crystal's structure and ground state.", "The gap in r²SCAN is typically 20 to 30% too narrow, by our tests."], "values": {"net_doping_per_cm3": [1e+18, 1e+19, 1e+20, 1e+21], "seebeck_coefficient_microvolt_per_K": {"300 K": [-491, -296, -123, -40], "600 K": [-587, -390, -203, -79], "900 K": [-650, -452, -260, -108]}, "seebeck_coefficient_with_scattering_by_density_of_states_microvolt_per_K": {"300 K": [-437, -244, -83, 1], "600 K": [-526, -329, -144, -8], "900 K": [-578, -380, -188, -31]}, "seebeck_coefficient_by_axis_microvolt_per_K": {"a": {"300 K": [-492, -297, -125, -43], "600 K": [-591, -394, -207, -82], "900 K": [-655, -457, -266, -111]}, "c": {"300 K": [-485, -289, -114, -16], "600 K": [-568, -371, -181, -53], "900 K": [-621, -423, -230, -80]}}, "conductivity_over_relaxation_time_1e18_per_ohm_m_s": {"300 K": [0.047, 0.47, 4.5, 34], "600 K": [0.043, 0.43, 4.2, 32], "900 K": [0.039, 0.38, 3.7, 29]}, "conductivity_over_relaxation_time_by_axis_1e18_per_ohm_m_s": {"a": {"300 K": [0.058, 0.57, 5.6, 46], "600 K": [0.054, 0.54, 5.3, 43], "900 K": [0.049, 0.49, 4.8, 39]}, "c": {"300 K": [0.025, 0.25, 2.3, 10], "600 K": [0.021, 0.21, 2.0, 10], "900 K": [0.017, 0.17, 1.6, 9.3]}}, "fermi_level_above_the_conduction_band_bottom_eV": {"300 K": [-0.08, -0.02, 0.07, 0.3], "600 K": [-0.22, -0.1, 0.04, 0.28], "900 K": [-0.39, -0.21, -0.02, 0.25]}, "conductivity_mass_in_electron_masses": {"300 K": [0.6, 0.6, 0.63, 0.83], "600 K": [0.65, 0.65, 0.67, 0.88], "900 K": [0.73, 0.73, 0.76, 0.97]}, "seebeck_mass_in_electron_masses": {"300 K": [0.98, 0.98, 1.0, 1.3], "600 K": [1.0, 1.0, 1.1, 1.4], "900 K": [1.1, 1.1, 1.1, 1.3]}, "highest_power_factor_over_relaxation_time_1e10_W_per_m_K2_s": {"300 K": 6.9, "600 K": 20, "900 K": 36}, "doping_at_that_power_factor_per_cm3": {"300 K": 9e+19, "600 K": 4e+20, "900 K": 6e+20}, "seebeck_coefficient_at_that_power_factor_microvolt_per_K": {"300 K": -130, "600 K": -113, "900 K": -137}, "gap_of_these_bands_eV": 4.05}, "structure": {"cell": {"a": 5.786, "c": 7.911}, "sites": [["K", "2d", "1/3", "2/3", 0.4241], ["Pb", "2d", "1/3", "2/3", 0.8816], ["Ge", "2c", 0, 0, 0.2255], ["O", "1a", 0, 0, 0], ["O", "6g", 0.1156, 0.3274, 0.708]], "relaxed_in": "r²SCAN", "starting_structure": "a calculated one from the Materials Project"}, "ground_state": {"method": "r²SCAN", "program": "dft", "energy_above_hull_meV_per_atom": 0, "magnetic_order": "none"}, "notes_on_the_results": {"notes": ["The bands are r²SCAN's, corrected by a fit to HSE06's own levels at 36 k-points. Near the edges the fit misses a point that is left out of it by about 4 meV, on average.", "The bands have a gap of 4.05 eV, against a gap of 3.43 eV in r²SCAN with spin–orbit coupling.", "Within 0.3 eV of their bottom, the conduction bands have minima at a point near k = (0.67, −0.33, 0.08) (2 valleys). Here k is in the reciprocal axes of the conventional cell. Valleys with a barrier of under 15 meV between them count as one."]}, "run_times": {"this_property": ["r²SCAN+SOC single point with band energies, 7 runs (13 atoms, 48 k-points): from 5 s (bands at 6 k-points) to 51 s (bands at 71 k-points) on 16 vCPUs, summing to 1.9 min.", "Gaussian-process model of a hybrid's correction to the bands, 3 runs: 2 s each on 4 vCPUs (AMD EPYC), summing to 6 s.", "HSE06+SOC single point with band energies, 2 runs (13 atoms, 18 k-points, light settings): 87 s (bands at 18 k-points) and 2.2 min (bands at 12 k-points) on 16 vCPUs.", "BoltzTraP2, band interpolation and Boltzmann transport (13 atoms, 10 bands, 216 irreducible k-points): 6 s on 4 vCPUs (AMD EPYC).", "BoltzTraP2, band interpolation and search for valleys (13 atoms, 10 bands, 216 irreducible k-points): 4 s on 4 vCPUs (AMD EPYC).", "Together these used 91 vCPU-minutes."]}}